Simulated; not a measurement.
{"material": "amorphous SiO₂/largely crystalline HfO₂ with an oxide layer of 75% Ba and 25% Yb", "family": "dipole layers between amorphous silica and largely crystalline hafnia", "design": {"dopant": "Yb", "codopant": "Ba", "share": 75}, "added_cations_1e14_per_cm2": {"Ba": 5.44, "Yb": 1.81}, "method": "Learned potentials made this structure. NEP89 quenched the two films, and PET-MAD relaxed them, and then, with every mass set to 25 u, melted the middle of the stack at 5000 K, held it at 3200 K for 4.5 ps, cooled it to 1400 K in 9 ps and then to 100 K, and relaxed it. r²SCAN in VASP at 420 eV (PAW, Γ point, dipole correction) then relaxed it for up to 12 steps, towards 0.12 eV/Å. Atoms tagged 0 stayed where the potentials put them, and those tagged 2 moved as one body. A threshold shift is the vacuum step of a blank, which is the same stack with a layer of HfO₂, less this stack's. The learned potential is poor for open 4f shells, so it melted Lu in place of Yb, and only the DFT relaxation tells the two apart. There Yb is trivalent, with its 4f electrons held in the core, so their levels are left out of the gap. Our DFT code has no PAW file of Eu, Gd or Yb with 4f in the core, so VASP calculated these cells. The undoped ones are our DFT code's.", "check_against_measurements": "This method missed its check: for six elements, differences between mean shifts were 0.32 V off, where 0.25 was allowed and predicting no change gives 0.44. That supports a large change's direction, and not its size. The other quantities are unchecked. No measured shift was compared for Ba. No measured shift was compared for Yb.", "limits": "There is no silicon channel, gate metal or fixed charge, and the layer was put at the interface by hand. The potentials have no explicit long-range electrostatics. PET-MAD's energies favour large dipoles more than r²SCAN's do, so it probably exaggerates differences between layers. The slab's free faces can set its gap. The melt's height is fixed by an assumed volume for each oxide, which the added thickness mostly repeats.", "note": "This is one small glass. Its step scatters from glass to glass by 0.6 to 1.2 V, depending on the layer, so only the mean of many is a prediction. A state's shares are of its weight inside VASP's PAW spheres, and another division would give other shares.", "zero_of_the_shifts": "The blank only adds HfO₂ to HfO₂, which should shift nothing, yet its vacuum step lies 0.26 ± 0.05 V from that of the stack with no layer, for an unknown cause. So the zero of these shifts is unsure by about that much, and those from the blank were mostly more negative than the measured ones.", "threshold_shift_of_all_cells_V": {"mean": -1.179, "standard_error": 0.086, "cells": 127, "mean_from_the_stack_with_no_layer": -0.911}, "r2SCAN": {"vacuum_step_hafnia_less_silica_eV": -1.339, "slab_gap_eV": 3.539, "highest_filled_state_shares": {"O": 0.95, "Si": 0.0, "Hf": 0.0, "Ba": 0.01, "Yb": 0.03}, "lowest_empty_state_shares": {"O": 0.15, "Si": 0.0, "Hf": 0.85, "Ba": 0.0, "Yb": 0.0}, "threshold_shift_V": -0.186, "largest_force_left_eV_per_angstrom": 0.232, "dopants": {"Ba": {"effective_coordination_number": 5.64, "oxygen_bond_angstrom": 2.712, "share_of_its_oxygens_on_Si": 0.63, "share_of_its_oxygens_on_Hf": 0.41}, "Yb": {"effective_coordination_number": 4.87, "oxygen_bond_angstrom": 2.16, "share_of_its_oxygens_on_Si": 0.67, "share_of_its_oxygens_on_Hf": 0.33}}, "Si_O_Si_bridges": 41, "oxygens_on_one_Si": 14, "O_O_bonds": 0}, "structure_from_the_learned_potentials": {"cell_angstrom": [10.5, 10.5, 30.0], "elements": "O Si Si O O O Si O O O O Si O Si Si O Si Si O O O Si Si O O O O O O O O O Si O O O Si Si O O O Si O O O O Si O Si O Si O O O O Si O O Si Si O O Si Si O O Si O Si O O O Hf O O Hf O O Hf O O O Hf Hf Hf O O Hf O O Hf O O Hf O O O Hf O O O O O O Hf Hf O O O O O O O O O O O Hf Hf O O O O O O Hf Hf O O Hf O O Hf Hf Hf O O O O Hf O Hf Hf Hf Ba O Ba O Ba Ba Yb O Yb O Ba Ba O O O O O", "tags": "11011110011110101111101110110111100101000000001100000110011111001001000012212211222112212211122211111112211121121222122111212212221122222111122111111111111111111", "positions_angstrom": [[2.106, 1.51, 11.903], [1.492, 7.378, 10.62], [0.545, 3.571, 9.024], [10.287, 9.684, 13.553], [1.736, 2.712, 9.665], [6.113, 1.125, 13.255], [6.642, 8.732, 15.593], [4.433, 6.752, 5.437], [5.133, 9.379, 5.933], [0.226, 8.324, 10.154], [4.84, 5.46, 9.684], [8.705, 4.916, 10.598], [7.944, 8.954, 14.659], [8.955, 9.348, 7.073], [10.232, 5.826, 12.855], [5.259, 4.156, 5.493], [9.544, 8.621, 14.494], [5.099, 6.5, 13.952], [3.657, 6.044, 14.662], [6.214, 0.863, 10.53], [10.131, 4.136, 10.247], [8.358, 6.497, 8.327], [4.491, 0.005, 16.79], [5.997, 5.214, 13.884], [0.38, 4.586, 13.621], [4.256, 7.725, 7.874], [8.853, 6.377, 9.838], [7.874, 2.488, 11.898], [6.817, 6.023, 8.25], [4.969, 2.759, 11.779], [9.789, 7.06, 13.83], [5.805, 10.116, 15.891], [5.084, 0.09, 9.694], [9.848, 2.943, 8.049], [9.446, 10.3, 8.287], [8.847, 5.318, 12.137], [4.066, 5.213, 5.871], [4.134, 8.543, 11.786], [5.896, 3.523, 7.903], [5.955, 1.586, 5.978], [10.474, 4.151, 5.76], [6.244, 3.152, 6.357], [1.408, 8.662, 8.11], [2.59, 8.597, 5.87], [10.284, 9.016, 6.148], [8.441, 7.936, 7.647], [6.394, 1.91, 11.836], [3.599, 0.768, 9.82], [6.064, 0.06, 6.591], [7.864, 3.404, 6.17], [1.165, 8.214, 6.577], [2.559, 4.74, 5.423], [1.379, 4.453, 7.926], [4.91, 9.097, 10.431], [0.976, 0.298, 9.818], [1.242, 4.994, 6.375], [0.971, 6.608, 6.406], [0.886, 6.341, 11.73], [2.164, 1.285, 10.326], [0.336, 9.546, 9.062], [5.642, 7.77, 14.776], [7.296, 4.294, 10.04], [9.262, 3.897, 6.835], [3.867, 6.323, 8.664], [2.552, 8.322, 11.378], [5.434, 0.229, 8.091], [4.122, 8.143, 6.276], [2.472, 6.539, 9.552], [6.134, 4.733, 8.964], [9.126, 5.378, 7.477], [7.634, 10.082, 6.434], [3.843, 5.244, 7.47], [3.085, 5.745, 16.686], [5.668, 7.85, 22.76], [5.667, 0.073, 22.567], [0.439, 2.44, 18.743], [9.168, 7.849, 22.759], [7.42, 5.363, 24.522], [7.218, 7.769, 18.959], [4.265, 3.998, 20.199], [9.17, 0.073, 22.567], [0.417, 2.923, 24.572], [9.168, 4.07, 24.148], [9.083, 5.425, 20.36], [3.837, 2.486, 18.923], [3.917, 5.364, 24.522], [9.166, 2.599, 22.759], [4.063, 7.854, 18.943], [3.917, 8.172, 24.574], [7.417, 2.922, 24.577], [9.194, 0.141, 20.455], [0.398, 1.419, 20.887], [7.418, 6.63, 20.921], [9.169, 9.32, 24.15], [0.418, 8.172, 24.573], [0.419, 0.114, 24.524], [0.21, 9.451, 20.189], [2.336, 5.243, 20.434], [3.617, 7.682, 16.99], [7.311, 4.155, 20.237], [7.062, 8.104, 17.024], [7.75, 9.615, 19.527], [0.472, 6.114, 20.807], [0.417, 5.364, 24.522], [2.168, 4.069, 24.148], [7.662, 2.706, 18.875], [3.954, 6.509, 20.954], [7.58, 3.396, 17.124], [7.418, 0.112, 24.524], [1.274, 5.994, 16.342], [10.272, 8.517, 15.915], [9.17, 5.323, 22.564], [0.578, 2.702, 16.818], [2.169, 0.072, 22.567], [5.668, 5.324, 22.566], [5.668, 2.599, 22.761], [7.422, 1.22, 20.978], [5.668, 4.07, 24.149], [7.417, 6.735, 23.048], [3.324, 2.644, 14.352], [9.195, 1.328, 18.795], [2.658, 6.193, 18.749], [2.168, 2.598, 22.759], [8.893, 6.644, 18.794], [3.918, 2.923, 24.574], [3.918, 1.483, 23.05], [5.684, 5.344, 20.485], [7.418, 8.171, 24.576], [2.167, 5.323, 22.565], [2.168, 9.319, 24.149], [1.892, 3.493, 19.667], [5.594, 8.6, 20.137], [0.417, 6.734, 23.047], [5.669, 9.32, 24.15], [0.416, 1.484, 23.049], [2.167, 7.85, 22.757], [3.918, 0.114, 24.525], [2.627, 8.804, 19.848], [3.904, 1.025, 20.758], [1.984, 0.018, 20.433], [3.392, 3.796, 17.343], [7.417, 1.484, 23.05], [3.917, 6.735, 23.048], [5.78, 0.096, 20.284], [9.949, 1.563, 12.766], [4.476, 1.635, 17.024], [3.06, 4.441, 12.41], [2.155, 1.146, 18.678], [6.055, 3.021, 15.103], [2.151, 8.434, 14.602], [2.516, 2.083, 16.13], [3.098, 10.428, 15.929], [3.986, 1.182, 13.016], [5.65, 6.381, 18.773], [9.589, 4.919, 16.065], [0.59, 7.922, 18.152], [3.995, 9.59, 12.97], [4.644, 7.103, 12.422], [5.82, 1.838, 19.109], [9.608, 3.908, 19.162], [4.643, 9.884, 18.29]]}, "structure_after_r2SCAN": {"cell_angstrom": [10.5, 10.5, 30.0], "elements": "O Si Si O O O Si O O O O Si O Si Si O Si Si O O O Si Si O O O O O O O O O Si O O O Si Si O O O Si O O O O Si O Si O Si O O O O Si O O Si Si O O Si Si O O Si O Si O O O Hf O O Hf O O Hf O O O Hf Hf Hf O O Hf O O Hf O O Hf O O O Hf O O O O O O Hf Hf O O O O O O O O O O O Hf Hf O O O O O O Hf Hf O O Hf O O Hf Hf Hf O O O O Hf O Hf Hf Hf Ba O Ba O Ba Ba Yb O Yb O Ba Ba O O O O O", "tags": "11011110011110101111101110110111100101000000001100000110011111001001000012212211222112212211122211111112211121121222122111212212221122222111122111111111111111111", "positions_angstrom": [[2.228, 1.596, 11.918], [1.592, 7.446, 10.666], [0.545, 3.571, 9.024], [10.656, 10.051, 13.613], [1.753, 2.74, 9.656], [6.312, 1.371, 13.158], [6.99, 9.211, 15.532], [4.433, 6.752, 5.437], [5.133, 9.379, 5.933], [0.332, 8.414, 10.228], [4.839, 5.465, 9.69], [8.724, 4.911, 10.64], [8.27, 9.506, 14.591], [8.955, 9.348, 7.073], [10.264, 6.049, 12.862], [5.259, 4.156, 5.493], [9.8, 8.948, 14.41], [5.466, 6.874, 13.934], [4.015, 6.563, 14.671], [6.398, 1.028, 10.449], [10.152, 4.142, 10.257], [8.358, 6.497, 8.327], [4.82, 0.52, 16.705], [6.188, 5.476, 13.785], [0.309, 4.89, 13.819], [4.256, 7.725, 7.874], [8.876, 6.368, 9.829], [8.103, 2.719, 11.815], [6.817, 6.023, 8.25], [5.206, 2.983, 11.63], [9.838, 7.441, 13.629], [6.049, 10.536, 15.739], [5.206, 0.249, 9.695], [9.848, 2.943, 8.049], [9.446, 10.3, 8.287], [8.919, 5.449, 12.144], [4.066, 5.213, 5.871], [4.301, 8.748, 11.758], [5.896, 3.523, 7.903], [5.955, 1.586, 5.978], [10.474, 4.151, 5.76], [6.244, 3.152, 6.357], [1.408, 8.662, 8.11], [2.59, 8.597, 5.87], [10.284, 9.016, 6.148], [8.441, 7.936, 7.647], [6.62, 2.109, 11.725], [3.748, 0.965, 9.879], [6.064, 0.06, 6.591], [7.864, 3.404, 6.17], [1.165, 8.214, 6.577], [2.559, 4.74, 5.423], [1.379, 4.453, 7.926], [5.034, 9.261, 10.39], [1.151, 0.312, 9.754], [1.242, 4.994, 6.375], [0.971, 6.608, 6.406], [0.98, 6.397, 11.749], [2.255, 1.359, 10.337], [0.384, 9.586, 9.071], [6.169, 8.054, 14.767], [7.295, 4.335, 10.045], [9.262, 3.897, 6.835], [3.867, 6.323, 8.664], [2.748, 8.295, 11.424], [5.434, 0.229, 8.091], [4.122, 8.143, 6.276], [2.505, 6.572, 9.568], [6.134, 4.733, 8.964], [9.126, 5.378, 7.477], [7.634, 10.082, 6.434], [3.843, 5.244, 7.47], [3.576, 6.323, 16.689], [6.206, 8.47, 22.673], [6.205, 0.693, 22.479], [0.944, 3.072, 18.72], [9.706, 8.469, 22.671], [7.958, 5.983, 24.434], [7.729, 8.397, 18.912], [4.802, 4.627, 20.071], [9.708, 0.693, 22.48], [0.955, 3.543, 24.484], [9.706, 4.69, 24.061], [9.602, 6.057, 20.284], [4.352, 3.084, 18.831], [4.455, 5.984, 24.434], [9.704, 3.219, 22.671], [4.569, 8.484, 18.885], [4.455, 8.792, 24.486], [7.956, 3.542, 24.49], [9.718, 0.773, 20.375], [0.926, 2.039, 20.825], [7.94, 7.264, 20.85], [9.707, 9.94, 24.063], [0.957, 8.792, 24.486], [0.957, 0.734, 24.437], [0.738, 10.116, 20.057], [2.871, 5.853, 20.37], [4.082, 8.287, 16.939], [7.825, 4.802, 20.153], [7.458, 8.742, 17.008], [8.278, 10.231, 19.491], [0.999, 6.726, 20.724], [0.955, 5.984, 24.434], [2.707, 4.69, 24.061], [8.163, 3.319, 18.825], [4.489, 7.126, 20.893], [8.006, 3.954, 17.067], [7.956, 0.732, 24.436], [1.772, 6.537, 16.361], [10.459, 8.628, 15.844], [9.708, 5.943, 22.477], [1.046, 3.309, 16.816], [2.707, 0.692, 22.479], [6.207, 5.944, 22.478], [6.207, 3.219, 22.674], [7.952, 1.866, 20.899], [6.207, 4.69, 24.061], [7.956, 7.355, 22.961], [3.673, 3.089, 14.217], [9.702, 1.96, 18.74], [3.18, 6.815, 18.711], [2.707, 3.218, 22.672], [9.407, 7.274, 18.731], [4.456, 3.543, 24.487], [4.456, 2.103, 22.962], [6.201, 5.963, 20.413], [7.957, 8.791, 24.488], [2.705, 5.943, 22.478], [2.706, 9.939, 24.062], [2.422, 4.119, 19.603], [6.113, 9.253, 20.048], [0.955, 7.354, 22.96], [6.207, 9.94, 24.063], [0.955, 2.104, 22.961], [2.706, 8.47, 22.67], [4.456, 0.734, 24.438], [3.145, 9.407, 19.834], [4.434, 1.654, 20.696], [2.517, 0.637, 20.352], [3.902, 4.361, 17.26], [7.955, 2.104, 22.963], [4.456, 7.355, 22.96], [6.306, 0.732, 20.228], [10.244, 2.004, 12.871], [4.905, 2.156, 16.908], [3.63, 4.878, 12.298], [2.661, 1.773, 18.624], [6.536, 3.329, 14.985], [2.42, 8.857, 14.626], [2.931, 2.672, 16.066], [3.394, 10.984, 15.881], [4.193, 1.486, 12.953], [6.162, 7.02, 18.728], [9.946, 5.651, 16.181], [1.114, 8.535, 18.082], [4.12, 9.863, 12.874], [5.023, 7.427, 12.407], [6.33, 2.424, 19.018], [10.102, 4.532, 19.105], [5.04, 10.475, 18.223]]}, "run_times": ["melt and quench of 2 cells with the learned potential PET-MAD, 64 runs (161 atoms): 2,278 to 5,481 s each on 4 vCPUs (AMD EPYC, Intel Xeon).", "r²SCAN relaxation in VASP, 127 runs (161 atoms): 1,347 to 9,140 s each on 16 vCPUs (AMD EPYC, Intel Xeon).", "HSE06 single point in VASP, 4 runs (161 atoms): 1,898 to 2,344 s each on 16 vCPUs (AMD EPYC)."]}